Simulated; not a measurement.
{"formula": "CaNb2O6", "space_group": "Pbcn", "property": "an insulator's gap by self-consistent GW, the same whatever the starting functional", "method": {"name": "QSGW, starting from the crystal as relaxed in r²SCAN", "program": "VASP 6.6.1; our DFT code", "as_run": ["QSGW, by VASP on top of our DFT code's G₀W₀, on the structure that r²SCAN relaxed in our DFT code, without spin–orbit coupling or phonons. Starting from HSE06, the levels and orbitals are iterated in both G and the screening."], "by_quantity": ["band gap, least direct gap: QSGW"], "in_general": "Quasiparticle self-consistent GW iterates the levels and orbitals until they reproduce themselves, so it doesn't depend on the starting functional. Its screening lacks the attraction between electrons and holes and is too weak, so its gaps were 0.55 eV wider than measured ones on average over 154 crystals (Großmann and colleagues, 2025). Spin–orbit coupling and phonons, which both narrow gaps, are left out. Our DFT code calculates the first step and VASP the further cycles. Our own scripts extrapolate the first step in plane waves and k-points, add the cycles' change, corrected for their coarse mesh, and interpolate onto denser bands."}, "notes": ["QSGW, by VASP on top of our DFT code's G₀W₀, on the structure that r²SCAN relaxed in our DFT code, without spin–orbit coupling or phonons. Starting from HSE06, the levels and orbitals are iterated in both G and the screening."], "values": {"band_gap_by_QSGW_in_eV": 6.87, "least_direct_gap_by_QSGW_in_eV": 6.93}, "structure": {"cell": {"a": 15.001, "b": 5.784, "c": 5.218}, "sites": [["Ca", "4c", 0, 0.2221, 0.25], ["Nb", "8d", 0.1651, 0.3138, 0.7009], ["O", "8d", 0.0884, 0.0986, 0.5954], ["O", "8d", 0.0997, 0.4304, 0.9916], ["O", "8d", 0.243, 0.3599, 0.3766]], "relaxed_in": "r²SCAN", "starting_structure": "a measured one from the Crystallography Open Database"}, "notes_on_the_results": {"notes": ["Band gap by QSGW: 6.87 eV, indirect, from a point near k = (0, 0, 0.32) to Γ. The least direct gap is 6.93 eV, at Γ. Other k-points, in another valley or along a flat band, lie so near an edge in energy that whether the gap is direct is too close to tell. Taken at face value, the conduction band is 0.01 eV higher at a point near k = (0, 0.3, 0) than at Γ. Here k is in the reciprocal axes of the conventional cell.", "Between the two edge states HSE06 gives a gap of 5.34 eV, one step of GW from it gives 6.21 and QSGW gives 6.87."], "on_the_method": {"caveats": ["The numerical error is about ±0.34 eV, its largest part from the last cycles' scatter."], "uncertainty_of_the_calculation": {"band gap": "0.34 eV"}}}, "run_times": {"this_calculation": ["Our DFT code, G₀W₀@HSE06 quasiparticle energies with their ground state (36 atoms, 9 k-points, 1,172 bands, 100 eV screening cutoff): 13 min on 16 vCPUs (AMD EPYC).", "Our DFT code, G₀W₀@HSE06 quasiparticle energies with their ground state (36 atoms, 18 k-points, 1,172 bands, 100 eV screening cutoff): 37 min on 60 vCPUs (AMD EPYC).", "Our DFT code, G₀W₀@r²SCAN quasiparticle energies with their ground state (36 atoms, 2 k-points, 1,172 bands, 100 eV screening cutoff): 5.5 min on 4 vCPUs (Intel Xeon).", "Our DFT code, G₀W₀@r²SCAN quasiparticle energies with their ground state, 2 runs (36 atoms, 2 k-points): 3.1 min (1,250 bands, 105 eV screening cutoff) and 13 min (2,323 bands, 165 eV screening cutoff) on 16 vCPUs.", "Our DFT code, G₀W₀@r²SCAN quasiparticle energies with their ground state (36 atoms, 2 k-points, 4,454 bands, 260 eV screening cutoff): 24 min on 60 vCPUs (Intel Xeon).", "Our DFT code, r²SCAN single point with band energies, 2 runs (36 atoms, 24 k-points): 17 s (bands at 6 k-points) and 27 s (bands at 1 k-point) on 4 vCPUs (AMD EPYC)."]}}